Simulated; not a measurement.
{"formula": "MgIn6Cl8", "space_group": "R-3", "property": "effective masses", "method": {"name": "r²SCAN+rVV10 without spin–orbit coupling or phonons, as the bare bands' conductivity masses, averaged over each edge's carriers at 300 K", "program": "The DFT code and BoltzTraP2 26.3.1", "known_error": "In our tests against HSE06 with spin–orbit coupling, r²SCAN's mean masses were 8% off for the electrons of 12 semiconductors and 13% off for the holes of nine, which were mostly too light."}, "notes": ["A carrier's mass is the harmonic mean over directions.", "The distance to the next band is the least at one k-point, among the states within 0.1 eV of the edge.", "Spin–orbit coupling on its heavy atoms can change the masses markedly.", "Coordinates of k are in the reciprocal axes of the conventional cell.", "The remaining notes are on the crystal's structure and ground state.", "The gap of a halide in r²SCAN+rVV10 is typically 25 to 35% too narrow, by our tests."], "caution": "The crystal's structure or ground state is in some doubt; see the notes after the results.", "structure": {"cell": {"a": 9.291, "c": 17.165}, "sites": [["Mg", "3a", 0, 0, 0], ["In", "18f", 0.0094, 0.4036, 0.912], ["Cl", "6c", 0, 0, 0.2772], ["Cl", "18f", 0.0367, 0.7994, 0.9183]], "relaxed_in": "r²SCAN+rVV10", "starting_structure": "a calculated one from the Alexandria database"}, "values": {"electron_mass_mₑ": 1.5, "electron_masses_by_direction_mₑ": {"in the ab plane": 2.1, "along c": 0.96}, "electron_density_of_states_mass_mₑ": 5.1, "effective_density_of_conduction_states_at_300_K_per_cm3": 2.9e+20, "conduction_bottom_at": "near k = (0.41, 0.07, 0.11)", "distance_to_the_next_conduction_band_eV": 0.09, "hole_mass_mₑ": 1.7, "hole_masses_by_direction_mₑ": {"in the ab plane": 1.4, "along c": 3.3}, "hole_density_of_states_mass_mₑ": 5.6, "effective_density_of_valence_states_at_300_K_per_cm3": 3.3e+20, "valence_top_at": "near k = (0.41, 0.19, 0.11)", "distance_to_the_next_valence_band_eV": 0.13}, "ground_state": {"method": "r²SCAN+rVV10", "program": "dft", "energy_above_hull_meV_per_atom": 28, "magnetic_order": "none"}, "notes_on_the_results": {"notes": ["The remaining notes are on the crystal's structure and ground state.", "The crystal's relaxation moved far from the starting structure."]}, "run_times": {"this_property": ["r²SCAN+rVV10 single point with band energies, 5 runs (15 atoms, 3×3×3 k-mesh): from 7 s (bands at 30 k-points) to 34 s (bands at 320 k-points) on 16 vCPUs (Intel Xeon), summing to 1.9 min.", "r²SCAN+rVV10 single point with band energies (15 atoms, 3×3×3 k-mesh, bands at 2 k-points): 8 s on 4 vCPUs (Intel Xeon).", "BoltzTraP2, band interpolation and Boltzmann transport (15 atoms, 7 bands, 491 irreducible k-points): 3 s on 4 vCPUs (AMD EPYC).", "Together these used 31 vCPU-minutes."]}}